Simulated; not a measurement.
{"material": "bilayer Sr₂CoO₂Br₂", "family": "bilayers of layered halides, oxides and other crystals", "design": {"layer": "Sr2CoO2Br2"}, "joint": "bilayer Sr₂CoO₂Br₂", "method": "Two layers in vacuum, at 0 K, with their atoms and lattice relaxed in r²SCAN+rVV10 (PAW, 500 eV, and 700 eV for the lattice). They are also pressed up to 1.2 Å closer and relaxed again, and the lower minimum is kept. Stiffnesses are those between the layers' centres of mass, with each plane of atoms free to move as a whole, and that for shear is the mean of two directions. The parted layers keep the joint's lattice. Where a crystal has two unlike gaps that alternate, only one is calculated. What is given for one layer is the bottom one's, and the top one may differ. A gap under 0.05 eV is given as 0. None is given unless r²SCAN+rVV10's runs agree in each atom's moment and in the direct gap at the zone's centre, and HSE06 keeps the atoms' spins. The starting order of the spins was picked from collinear starts in one layer, in three cells of twice the area, by single points in r²SCAN+rVV10. It needn't be the lowest, or the real crystal's. Another order replaces parallel spins, and a larger cell the layer's own, only if it is over 10 meV lower for each magnetic atom. No other spin state of the atoms, noncollinear order, order between the layers, stacking or charge-density wave is sought. The band gaps weren't checked against measurements.", "check_against_measurements": {"summary": "The gap was compared with those of 43 bulk crystals (Crystallography Open Database), 36 of them with halogens outermost. On the 40 that gave a value it was 0.02 Å too wide on average, and 0.11 Å off in a change between two of them, against 1.0 Å for predicting none. Only three had gaps under 2 Å, which came out about 0.16 Å too narrow, and without them the error is 0.09 Å against 0.46. All but one had at most 8 atoms in a layer's cell, as only half of the list does. The comparison leaves out hydroxides, which are unchecked, and five layers with pnictogens outermost that had been compared earlier, one of which was 1.1 Å wider than its bulk crystal. The stiffnesses were compared with 13 crystals' each, nearly all from a bulk crystal's elastic constants or vibrations, which needn't be a bilayer's. A change in the shear stiffness was off by a factor of 2.3, against 2.7 for predicting none, and one in the normal stiffness by a factor of 2.6, which is no better than predicting none. Without that same pnictogen the factors are 1.5 and 1.9. The work of separation is unchecked.", "properties": {"gap between the layers": {"bar": "met", "least_change_taken_as_resolved": "0.35 Å"}}, "failed": {"normal stiffness": "an error in a change of 0.96 in the logarithm, against a bar of 0.25 and 0.88 for predicting no change"}}, "caution": "Some of these results are doubtful; see the notes after them.", "start": "The layers began as they lie in a library's structure of the crystal, in space group 139, which a learned potential had relaxed, or had left as listed if it hardly moved it. Their gap began at 2.69 Å. Once relaxed, they were pressed 0.5 Å closer and relaxed again, which led to the same energy, within 0.002 J/m².", "spins": "In one layer as it began, parallel spins gave a lower energy than none, in r²SCAN+rVV10. Each layer of the joint began with 1 of its 2 magnetic atoms reversed, in a cell of twice the area. In the relaxed bilayer the magnetic atoms' moments, by Hirshfeld's division, have sizes of 2.48 μB on Co. The cell's net moment is 0.00 μB.", "k_mesh": [10, 10], "values": {"normal_stiffness_GPa_per_nm": 49.3, "breathing_mode_per_cm": 25.1, "breathing_mode_share_of_rigid_motion": 0.98, "shear_stiffness_GPa_per_nm": 43.0, "shear_modes_per_cm": [23.3, 23.3], "gap_between_outermost_nuclei_angstrom": 2.406, "nearest_atoms": "Sr–Br", "nearest_distance_angstrom": 3.7, "work_of_separation_J_per_m2": 0.35, "rigid_pull_angstrom_and_J_per_m2": [[-0.3585, 0.0668], [-0.1785, 0.0132], [0.0015, 0.0], [0.1815, 0.0091], [0.3615, 0.0304], [0.5415, 0.0577], [0.7215, 0.0872], [0.9015, 0.1167], [1.0815, 0.1448]], "one_layer_as_it_lies_in_the_joint": {"method": "HSE06 without spin–orbit coupling", "band_gap_eV": 4.22}, "bilayer": {"method": "HSE06 without spin–orbit coupling", "band_gap_eV": 4.21}}, "structure_before_relaxing": {"lattice_angstrom": [[5.8019, 0.0, 0.0], [0.0, 5.8019, 0.0], [0.0, 0.0, 29.16]], "symbols": ["Sr", "Br", "O", "Co", "O", "Sr", "Br", "Sr", "Br", "O", "Co", "O", "Sr", "Br", "Sr", "Br", "O", "Co", "O", "Sr", "Br", "Sr", "Br", "O", "Co", "O", "Sr", "Br"], "positions_angstrom": [[0.0, 0.0, 8.595], [2.901, 0.0, 7.245], [1.45, 1.45, 10.24], [2.901, 0.0, 10.24], [1.45, 4.351, 10.24], [0.0, 0.0, 11.885], [2.901, 0.0, 13.236], [2.901, 2.901, 8.595], [0.0, 2.901, 7.245], [4.351, 4.351, 10.24], [0.0, 2.901, 10.24], [4.351, 1.45, 10.24], [2.901, 2.901, 11.885], [0.0, 2.901, 13.236], [2.901, 0.0, 17.275], [0.0, 0.0, 15.924], [1.45, 4.351, 18.92], [0.0, 0.0, 18.92], [1.45, 1.45, 18.92], [2.901, 0.0, 20.565], [0.0, 0.0, 21.915], [0.0, 2.901, 17.275], [2.901, 2.901, 15.924], [4.351, 1.45, 18.92], [2.901, 2.901, 18.92], [4.351, 4.351, 18.92], [0.0, 2.901, 20.565], [2.901, 2.901, 21.915]], "layer": [0, 0, 0, 0, 0, 0, 0, 0, 0, 0, 0, 0, 0, 0, 1, 1, 1, 1, 1, 1, 1, 1, 1, 1, 1, 1, 1, 1], "starting_moments_muB": [0.0, 0.0, 0.0, 3.0, 0.0, 0.0, 0.0, 0.0, 0.0, 0.0, -3.0, 0.0, 0.0, 0.0, 0.0, 0.0, 0.0, 3.0, 0.0, 0.0, 0.0, 0.0, 0.0, 0.0, -3.0, 0.0, 0.0, 0.0]}, "structure": {"lattice_angstrom": [[5.718, 0.0, 0.0], [0.0, 5.718, 0.0], [0.0, 0.0, 29.16]], "symbols": ["Sr", "Br", "O", "Co", "O", "Sr", "Br", "Sr", "Br", "O", "Co", "O", "Sr", "Br", "Sr", "Br", "O", "Co", "O", "Sr", "Br", "Sr", "Br", "O", "Co", "O", "Sr", "Br"], "positions_angstrom": [[0.0, 0.0, 8.847], [2.859, 0.0, 7.496], [1.43, 1.43, 10.459], [2.859, 0.0, 10.448], [1.43, 4.289, 10.459], [0.0, 0.0, 12.082], [2.859, 0.0, 13.376], [2.859, 2.859, 8.847], [0.0, 2.859, 7.496], [4.289, 4.289, 10.459], [0.0, 2.859, 10.448], [4.289, 1.43, 10.459], [2.859, 2.859, 12.082], [0.0, 2.859, 13.376], [2.859, 0.0, 17.077], [0.0, 0.0, 15.782], [1.43, 4.289, 18.699], [0.0, 0.0, 18.71], [1.43, 1.43, 18.699], [2.859, 0.0, 20.311], [0.0, 0.0, 21.663], [0.0, 2.859, 17.077], [2.859, 2.859, 15.782], [4.289, 1.43, 18.699], [2.859, 2.859, 18.71], [4.289, 4.289, 18.699], [0.0, 2.859, 20.311], [2.859, 2.859, 21.663]], "layer": [0, 0, 0, 0, 0, 0, 0, 0, 0, 0, 0, 0, 0, 0, 1, 1, 1, 1, 1, 1, 1, 1, 1, 1, 1, 1, 1, 1], "moments_muB": [0.0, 0.04, 0.0, 2.48, 0.0, 0.0, 0.03, 0.0, -0.04, 0.0, -2.48, 0.0, 0.0, -0.03, 0.0, 0.03, 0.0, 2.48, 0.0, 0.0, 0.04, 0.0, -0.03, 0.0, -2.48, 0.0, 0.0, -0.04]}, "notes_on_the_results": {"warnings": ["The band gaps are those of this static order of the spins, and the bilayer's can depend strongly on the order between its layers. r²SCAN and HSE06 can give ordered moments, and with them a gap, to a crystal that is really a metal."]}, "run_times": ["r²SCAN+rVV10 single points, 2 runs (7 atoms): 8 to 19 s each on 16 vCPUs (AMD EPYC, Intel Xeon).", "r²SCAN+rVV10 relaxation of the lattice in the DFT code, 2 runs (28 atoms): 123 to 142 s each on 32 vCPUs (AMD EPYC).", "r²SCAN+rVV10 relaxation, 3 runs (14 to 28 atoms): 21 to 43 s each on 32 vCPUs (AMD EPYC, Intel Xeon).", "r²SCAN+rVV10 single points, 78 runs (28 atoms): 13 to 101 s each on 32 vCPUs (AMD EPYC, Intel Xeon).", "r²SCAN+rVV10 and HSE06 band edges, 2 runs (14 to 28 atoms): 57 to 70 s each on 32 vCPUs (Intel Xeon)."]}